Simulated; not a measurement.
{"formula": "K3Na2LiTeO6", "space_group": "Cc", "property": "Pockels effect", "method": {"name": "r²SCAN perturbation theory for χ⁽²⁾, the Raman tensors, the Born charges and the vibrations at Γ, in a clamped cell at 0 K and at low optical frequency", "program": "The DFT code, with our own scripts for combining those by Veithen, Gonze and Ghosez's formula", "known_error": "In our tests on ten bulk crystals with gaps over 1.5 eV in r²SCAN, a main entry was typically 16% from the measured one and 0.6 to 1.3 times it, but three or four times off against films of AlN and GaN, and other entries were rougher."}, "notes": ["r is in Voigt's notation, with x along a, y along b and z normal to both. Symmetry gives the entries that aren't listed, and all change sign in the inverted crystal.", "Each largest value is over all polarisations of the light and directions of the field. The field's sense, which isn't given, is the one that makes r positive, and its parts' signs follow that.", "A field E changes the refractive index n by −n³rE/2.", "The electrons' and the ions' parts are given for the six largest entries only.", "The values leave out spin–orbit coupling.", "The remaining notes are on the crystal's structure and ground state.", "The gap in r²SCAN is typically 20 to 30% too narrow, by our tests."], "structure": {"cell": {"a": 9.238, "b": 11.909, "c": 6.761, "beta": 93.7}, "sites": [["K", "4a", 0, 0.0167, 0], ["K", "4a", 0.1476, 0.4598, 0.5343], ["K", "4a", 0.3294, 0.0485, 0.3464], ["Na", "4a", 0.0476, 0.2709, 0.8826], ["Na", "4a", 0.2443, 0.2854, 0.1854], ["Li", "4a", 0.1368, 0.2196, 0.5323], ["Te", "4a", 0.3892, 0.2426, 0.781], ["O", "4a", 0.0025, 0.3799, 0.1805], ["O", "4a", 0.0637, 0.1627, 0.2823], ["O", "4a", 0.2136, 0.1473, 0.7699], ["O", "4a", 0.2771, 0.3673, 0.878], ["O", "4a", 0.3323, 0.2874, 0.507], ["O", "4a", 0.4469, 0.1996, 0.0552]], "relaxed_in": "r²SCAN", "starting_structure": "a measured one from the Crystallography Open Database"}, "values": {"largest_r_pm_per_V": 1.28, "largest_n3r_pm_per_V": 5.78, "largest_n3r_over_the_permittivity_along_the_field_pm_per_V": 0.58, "of_the_largest_r": {"light_polarised": "at θ = 49° from z and φ = 180° from x", "field": "at θ = 51° from z and φ = 180° from x", "electrons_part_pm_per_V": 0.28, "ions_part_pm_per_V": 0.99, "clamped_permittivity_along_the_field": 10.7, "vibrations_that_give_most": [{"frequency_cm-1": 38, "part_pm_per_V": 0.4, "kinetic_energy": "88% on K"}, {"frequency_cm-1": 56, "part_pm_per_V": 0.31, "kinetic_energy": "87% on K"}, {"frequency_cm-1": 95, "part_pm_per_V": 0.3, "kinetic_energy": "49% on K, 27% on Te and 21% on O"}]}, "of_the_largest_n3r_over_the_permittivity": {"light_polarised": "at θ = 51° from z and φ = 180° from x", "field": "at θ = 71° from z and φ = 180° from x", "refractive_index": 1.655, "r_pm_per_V": 1.21, "electrons_part_pm_per_V": 0.29, "ions_part_pm_per_V": 0.91, "clamped_permittivity_along_the_field": 9.41, "vibrations_that_give_most": [{"frequency_cm-1": 95, "part_pm_per_V": 0.4, "kinetic_energy": "49% on K, 27% on Te and 21% on O"}, {"frequency_cm-1": 38, "part_pm_per_V": 0.27, "kinetic_energy": "88% on K"}]}, "r_pm_per_V": {"r53": -0.87, "r11": -0.74, "r31": -0.49, "r51": 0.37, "r42": 0.35, "r21": -0.12, "r33": -0.09, "r13": -0.04, "r62": -0.03, "r23": 0.0}, "electrons_parts_pm_per_V": {"r53": -0.1, "r11": -0.33, "r31": -0.1, "r51": 0.03, "r42": -0.01, "r21": 0.01}, "ions_parts_pm_per_V": {"r53": -0.77, "r11": -0.41, "r31": -0.39, "r51": 0.34, "r42": 0.36, "r21": -0.13}, "refractive_indices_for_light_polarised": {"at θ = 38° from z and φ = 180° from x": 1.654, "at θ = 52° from z and φ = 0° from x": 1.674, "along b": 1.687}}, "ground_state": {"method": "r²SCAN", "program": "dft", "energy_above_hull_meV_per_atom": 0, "magnetic_order": "none"}, "notes_on_the_results": {"notes": ["The electrons' response keeps r²SCAN's own gap, which is about 3.1 eV on its k-mesh, though a mesh can miss the band edges. The cell is clamped, as above its acoustic resonances, so the part that a piezoelectric strain adds is left out.", "An assumed error of 0.06 eV/Å² in the force constants could change the largest r by about 0.20 pm/V.", "The product n³r is largest for about the same light and field as r.", "An assumed error of 0.06 eV/Å² in the force constants could change the r in the largest n³r over the permittivity by about 0.14 pm/V."]}, "run_times": {"this_property": ["r²SCAN DFPT Raman tensors and χ⁽²⁾ with their ground state (26 atoms, 12 k-points, 4×4×4 k-mesh for the density and further k-points of its own for the field's response): 2.0 min on 16 vCPUs (Intel Xeon).", "r²SCAN DFPT Γ-point phonons, permittivity and Born charges with their ground state (26 atoms, 24 k-points, further k-points of its own for the field's response): 70 s on 16 vCPUs (AMD EPYC).", "Together these used 51 vCPU-minutes."]}}